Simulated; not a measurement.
{"formula": "Ni2Cu2Zn7", "space_group": "Imm2", "property": "orbital make-up of the electronic states", "method": {"name": "r²SCAN, with Löwdin's projections of the states", "program": "our DFT code", "known_error": "In our tests on 61 crystals, our DFT code and VASP agreed within 0.05 eV on a centre and 1 point on a share nine times in ten, but another choice of orbitals often changes a share by 10 to 60% of itself, and typically moves a centre by 0.1 eV, or by 0.3 for an early metal's d and 0.7 for a metal's p."}, "notes": ["Our DFT code projects the states on free atoms' orbitals, made orthogonal by Löwdin's method, and our own script averages over energy, so counts and shares are approximate.", "A shell's centre is the mean energy of the middle 80% of its filled states, over all its element's atoms, and its marks are the means around their 10% and 90% points. Its count includes its share of the bonds, so a formally empty shell has one too.", "In our tests against measurement (in arXiv:1505.05245 and arXiv:2007.11150), r²SCAN put the d states of Zn and Cd 1.6 to 3.2 eV too high.", "Energies are from the Fermi level, and states are counted down to −12 eV, or −17 for Zn 3d. A shell may have gaps between its marks, so its centre is a mean and needn't be a level. Weight in a distant band can pull a mark far out, and the centre too.", "Densities of states are of both spins, and are converged to about 5%, except beside narrow peaks and in dips. Those at the Fermi level are averaged over about 0.1 eV, so beside a steep edge they take in its tail."], "caution": "Some of these results are doubtful; see the notes after them.", "values": {"filled_shells": {"Ni 3d": {"electrons_per_atom": 9.1, "centre_eV": -1.69, "lower_mark_eV": -3.1, "upper_mark_eV": -0.9}, "Cu 3d": {"electrons_per_atom": 9.8, "centre_eV": -3.39, "lower_mark_eV": -4.5, "upper_mark_eV": -2.4}, "Zn 3d": {"electrons_per_atom": 10.0, "centre_eV": -7.61, "lower_mark_eV": -8.2, "upper_mark_eV": -7.0}}, "states_at_the_fermi_level_per_eV_per_atom": 0.3, "mean_states_per_eV_per_atom_in_ranges_from_the_fermi_level": {"−1.5 to 0 eV": 0.69, "−0.3 to 0 eV": 0.34, "0 to 0.3 eV": 0.26, "0 to 1.5 eV": 0.24}, "shares_at_the_fermi_level_percent": {"Ni 3d": 27, "Cu 3d": 4, "Zn 3d": 2, "the rest": 68}, "states_at_the_fermi_level_per_eV_per_atom_of_its_element": {"Ni 3d": 0.44, "Cu 3d": 0.066, "Zn 3d": 0.007}}, "structure": {"cell": {"a": 3.977, "b": 10.954, "c": 6.481}, "sites": [["Ni", "4d", 0, 0.2082, 0], ["Cu", "2a", 0, 0, 0.2172], ["Cu", "2b", 0, 0.5, 0.0086], ["Zn", "2a", 0, 0, 0.8424], ["Zn", "4d", 0, 0.1454, 0.5143], ["Zn", "4d", 0, 0.3465, 0.297], ["Zn", "4d", 0, 0.3578, 0.705]], "relaxed_in": "r²SCAN", "starting_structure": "a calculated one from the Alexandria database"}, "ground_state": {"method": "r²SCAN", "program": "our DFT code", "energy_above_hull_meV_per_atom": 60, "magnetic_order": "none"}, "notes_on_the_results": {"notes": ["Within 1.5 eV of the Fermi level the density of states, per eV and atom and averaged over about 0.1 eV, is highest (1.80) at the lower end of that range. Within 1.5 eV of the Fermi level it is lowest (0.22) at +1.15 eV.", "The rest of the states lies in shells that aren't named, such as most elements' outer s, or in no orbital, as between the atoms. At the Fermi level it is so large that the named shells are a poor description. Most metals' empty p shells aren't projected on, so their neighbours' counts and shares take in part of that weight."]}, "run_times": {"this_property": ["Our DFT code, r²SCAN single point with density of states (11 atoms, 10×10×10 k-mesh, 18×18×18 k-mesh for the density of states): 2.0 min on 16 vCPUs (AMD EPYC)."]}}